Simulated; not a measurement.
{"material": "amorphous HfAl₂O₅", "defect": "I in place of O", "method": "These results are calculated by density functional theory, in the hybrid HSE06 unless a key names another functional. The film is modelled by 6 periodic cells, with no surface, which were chosen from 8 for a low energy and a wide gap. First the learned potential PET-MAD-S 1.6 quenched them from the melt at about 70 K/ps, with springs to keep hot anions from pairing. r²SCAN then aged each by keeping whichever of over 100 local disturbances lowered it, and r²SCAN+rVV10 relaxed it to zero stress. Plain r²SCAN then relaxed its atoms once more. Each site is a random O atom of a cell. The film only relaxes about the defect, and isn't melted or annealed with it, so an impurity that was there during growth may be bonded otherwise. Our plane-wave PAW DFT code relaxed each charge at fixed volume and spin, first in r²SCAN (500 eV) from distorted starts and from the neighbouring charges' structures, and then in HSE06 (450 eV) from the best of those, at the k-point (¼, ¼, ¼), with Γ too for the band edges. Spin–orbit coupling and zero-point motion are left out. Charged cells have Kumagai and Oba's correction, and vertical levels that of Gake et al., both in our own code, with the film's dielectric constants from perturbation theory in r²SCAN, at Γ in one to three of its cells.", "known_error": "In our tests, mostly on vacancies, H and main-group guests in oxides and nitrides, a site's thermodynamic level in HSE06 moved by 0.05 eV in VASP at the same structures (root mean square), by 0.2 in a cell four times as large, and by 0.2 with 60% more starts, which moved a mean of six sites by 0.1. Most hardly moved, and a few by 1 eV or more. Those starts moved HSE06's vertical levels by 0.4 eV, and formation energies in both HSE06 and r²SCAN by 0.2, apart from two sites in Si₃N₄. Where we compared them, HSE06's gaps of such cells lay from about 1.5 eV under measured ones (SiO₂ and AlN) to about 1 over (Nb₂O₅), so whether a level near an edge is in a real film's gap isn't settled.", "check_against_measurements": "In HSE06, eleven vertical levels in amorphous oxides were 0.9 eV from measured absorption, photoemission and detrapping energies (root mean square), which misses our bar of 0.6, though an absorption also has the attraction that these leave out. The error in a change was 1.2 eV, against 2.1 for predicting none. HSE06's thermodynamic levels in two silicate glasses failed against redox potentials in melts: under 80% of pairs were in order, and changes were worse than predicting none. A melt compensates each charge and these cells don't, and the errors follow the defect's charge, by about 1 eV for each unit.", "definitions": "A level is the Fermi level at which two relaxed charges are equal in energy, whatever barrier lies between them. A vertical level keeps the atoms of its first charge, and has no attraction between electron and hole. Each method's edges are its own highest filled and lowest empty levels of the same cell with nothing added. They can be tail states, and they and the film's own traps can lie on the miscoordinated atoms that a fast quench leaves. U is the level at which a charge gains an electron less that at which it loses one. It is given only at sites where every carrier is on or beside the defect, so its mean needn't be the difference of the mean levels. A carrier counts as spread if under about half of it lies in a sphere of 15 atoms' volume. So small a cell can't hold a shallow, hydrogen-like state. A state with no unpaired electron is spin-restricted. Each method has its own state of each charge, which is the lowest that it found, except that one with a spread carrier has to be 0.7 eV lower to count, and one with a carrier trapped elsewhere 0.5 eV. Charges that weren't tried can be lower, as the film itself can trap further carriers. A bond is any contact within 0.45 Å of the covalent radii's sum that no third atom bridges at over 80°. Formation energies have the Fermi level at the method's own valence edge, and exchange atoms with solid I₂ and O₂ molecules. They leave out what the glass itself gained, where undoing the defect shows a gain. An atom's spin or share is that in its Voronoi cell.", "charges_tried": ["+1", "0", "−1"], "site": "4 of 6", "place_angstrom": [4.18, 0.24, 6.24], "bonds_of_the_O_that_was_there_in_r2scan": "Al at 1.81, Hf at 1.96, Hf at 2.24 Å", "the_host_cells_atoms_by_number_of_bonds_in_r2scan": {"Al": {"4": 11, "5": 14, "6": 3}, "Hf": {"5": 1, "6": 5, "7": 7, "8": 1}, "O": {"3": 56, "4": 14}}, "structure_before_relaxing_made_from_the_r2scan_host": {"lattice_angstrom": [[10.934, -0.14, -0.253], [-0.141, 10.723, 0.307], [-0.256, 0.307, 10.741]], "positions_angstrom": {"Al1": [0.9, 2.64, 5.91], "Al2": [6.84, 1.38, 4.79], "Al3": [3.0, 7.56, 7.32], "Al4": [10.13, 5.94, 3.9], "Al5": [8.46, 6.09, 8.1], "Al6": [3.9, 10.09, 0.85], "Al7": [1.89, 6.0, 2.63], "Al8": [7.35, 5.9, 5.12], "Al9": [3.39, 3.3, 1.44], "Al10": [8.33, 7.01, 1.86], "Al11": [2.04, 9.38, 3.43], "Al12": [5.08, 3.22, 9.23], "Al13": [4.95, 5.26, 10.71], "Al14": [5.94, 6.22, 2.27], "Al15": [8.97, 0.22, 1.01], "Al16": [9.82, 8.04, 5.86], "Al17": [10.55, 1.04, 7.69], "Al18": [1.89, 9.73, 9.58], "Al19": [10.2, 8.96, 8.16], "Al20": [4.28, 7.53, 0.59], "Al21": [4.8, 0.83, 2.6], "Al22": [3.01, 4.69, 5.43], "Al23": [5.06, 3.91, 3.64], "Al24": [5.84, 6.25, 7.98], "Al25": [6.7, 0.94, -0.03], "Al26": [0.56, 5.75, 6.93], "Al27": [4.24, 2.04, 6.36], "Al28": [8.37, 3.32, 3.87], "Hf29": [4.0, 7.22, 4.4], "Hf30": [5.2, 9.39, 6.72], "Hf31": [0.33, 3.38, 2.32], "Hf32": [2.12, 2.41, 9.11], "Hf33": [7.44, 0.82, 7.65], "Hf34": [1.56, 6.05, 10.22], "Hf35": [10.25, 0.5, 3.95], "Hf36": [8.27, 3.82, 0.59], "Hf37": [10.69, 8.16, 0.79], "Hf38": [6.69, 8.68, 10.14], "Hf39": [0.94, 0.61, 0.81], "Hf40": [10.09, 3.58, 8.93], "Hf41": [7.44, 9.19, 4.22], "Hf42": [1.86, 10.45, 6.56], "O43": [3.47, 10.21, 2.67], "O44": [1.66, 6.58, 8.1], "O45": [9.22, 10.41, 8.23], "O46": [0.13, 1.85, 9.86], "O47": [1.21, 11.11, 8.51], "O48": [4.93, 4.64, 1.82], "O49": [6.63, 3.05, 3.89], "O50": [6.11, 0.31, 3.58], "O51": [8.25, 7.4, 5.01], "O52": [1.39, 4.44, 6.02], "O53": [7.1, 5.65, 6.84], "O54": [1.16, 10.37, 4.58], "O55": [1.91, 2.19, 1.54], "O56": [6.97, 10.4, 6.09], "O57": [7.01, 7.81, 2.64], "O58": [2.44, 1.8, 5.98], "O59": [3.19, 5.27, 3.77], "O60": [5.22, 0.73, 0.87], "O61": [6.11, 3.84, 10.69], "O62": [9.22, 3.45, 2.39], "O63": [10.06, 10.07, 0.39], "O64": [6.19, 1.78, 9.06], "O65": [8.75, 7.68, 0.3], "O66": [9.27, 7.61, 7.56], "O67": [0.29, 8.8, 9.83], "O68": [1.02, 6.71, 1.07], "O69": [3.43, 6.35, 10.47], "O70": [-0.01, 1.0, 6.14], "O71": [8.74, 4.92, 4.53], "O72": [2.76, 9.15, 8.17], "O73": [6.19, 1.91, 6.39], "O74": [0.29, 9.06, 6.97], "O75": [4.41, 7.23, 2.35], "O76": [7.53, 10.19, 0.2], "O77": [0.53, 2.8, 7.7], "O78": [6.3, 9.81, 8.47], "O79": [2.5, 0.6, 10.35], "O80": [8.42, 4.79, 9.39], "O81": [3.49, 6.19, 6.14], "O82": [5.21, 9.02, 0.2], "O83": [3.61, 3.36, 10.44], "O84": [7.11, 7.07, 8.9], "O85": [5.04, 4.98, 8.83], "O86": [10.49, 1.15, 1.88], "O87": [10.36, 3.62, 0.23], "O88": [-0.1, 6.77, 5.61], "O89": [3.15, 8.67, 5.77], "O90": [0.32, 2.59, 4.22], "O91": [8.98, 2.14, 7.96], "O92": [8.61, 1.71, 4.59], "O93": [10.08, 5.15, 7.61], "O94": [7.62, 5.42, 1.79], "O95": [0.99, 9.52, 2.05], "O96": [8.11, 1.76, 0.65], "O97": [5.64, 8.34, 5.02], "O98": [4.2, 2.47, 2.83], "O99": [4.32, 3.54, 5.32], "O100": [2.15, 4.62, 1.44], "O101": [9.31, 9.54, 5.07], "O102": [4.77, 7.62, 7.74], "O103": [9.88, 7.18, 2.62], "O104": [5.92, 6.62, 0.36], "O105": [5.86, 5.68, 4.08], "O106": [2.15, 7.62, 3.52], "O107": [1.23, 4.25, 9.55], "O108": [3.85, 2.57, 8.04], "O109": [8.52, 10.3, 2.91], "O110": [0.46, 5.19, 3.32], "O111": [2.63, 8.92, 11.02], "I112": [4.18, 0.24, 6.24]}}, "gap_in_hse06_ev": 5.54, "gap_in_r2scan_ev": 4.41, "levels": [{"charges": "+1/0", "above_valence_edge_in_hse06_ev": 4.53, "below_conduction_edge_in_hse06_ev": 1.01, "above_valence_edge_in_r2scan_ev": 3.71, "notes_on_hse06": ["Here a carrier lies mainly on the film's atoms beyond the defect's first neighbours at charge 0, in a trap that the film has anyway or that the defect made."]}, {"charges": "0/−1", "above_valence_edge_in_hse06_ev": 4.87, "below_conduction_edge_in_hse06_ev": 0.67, "above_valence_edge_in_r2scan_ev": 4.1, "notes_on_hse06": ["Here a carrier lies mainly on the film's atoms beyond the defect's first neighbours at charge 0 and −1, in a trap that the film has anyway or that the defect made."]}], "states_in_hse06": [{"charge": "+1", "unpaired_electrons": 0, "lowest_of_the_charges_tried_at_fermi_levels": "below 4.53 eV", "formation_energy_in_r2scan_ev": 3.9, "correction_included_in_hse06_ev": 0.45, "bonds_of_the_added_I": "Al at 2.73, Hf at 2.85, Hf at 2.85 Å", "unpaired_electrons_tried_in_either_method": [0], "starts": {"HSE06": 2, "r²SCAN": 13}, "largest_force_ev_per_angstrom": 0.028, "relaxed_positions_of_atoms_that_moved_over_0.15_angstrom": {"Al1": [0.69, 2.93, 5.87], "Al2": [6.98, 1.4, 4.86], "Al3": [3.15, 7.29, 7.19], "Al5": [8.94, 6.62, 8.76], "Al6": [4.1, 10.26, 0.95], "Al7": [1.86, 5.82, 2.63], "Al9": [3.3, 3.04, 1.3], "Al11": [2.03, 9.32, 3.14], "Al12": [5.31, 3.26, 9.38], "Al13": [5.0, 5.24, 10.84], "Al15": [9.06, 0.12, 0.95], "Al16": [9.5, 8.12, 5.96], "Al17": [10.43, 1.28, 7.57], "Al18": [2.33, 9.76, 9.44], "Al19": [10.23, 9.1, 8.34], "Al20": [4.16, 7.37, 0.52], "Al21": [4.88, 0.84, 2.77], "Al22": [2.87, 4.53, 5.5], "Al25": [6.8, 1.0, 0.1], "Al26": [0.41, 6.01, 6.83], "Al27": [5.56, 3.57, 6.55], "Hf30": [5.07, 9.43, 6.81], "Hf31": [0.43, 3.16, 2.22], "Hf32": [2.45, 3.01, 8.66], "Hf33": [7.48, 0.82, 7.82], "Hf34": [1.51, 6.42, 10.03], "Hf35": [10.24, 0.41, 3.73], "Hf36": [8.4, 3.77, 0.66], "Hf37": [10.67, 7.99, 0.75], "Hf39": [1.0, 0.44, 0.2], "Hf40": [10.08, 3.76, 8.83], "Hf42": [1.59, 10.02, 6.34], "O44": [1.66, 6.78, 7.92], "O45": [9.22, 10.6, 8.01], "O46": [0.71, 1.95, 9.14], "O47": [0.62, 10.09, 9.43], "O48": [5.06, 4.71, 1.87], "O50": [6.38, 0.32, 3.51], "O51": [7.93, 7.46, 5.24], "O52": [1.04, 4.81, 5.72], "O53": [6.48, 5.21, 6.65], "O54": [1.03, 10.12, 4.37], "O55": [1.95, 1.87, 1.25], "O56": [6.78, 10.57, 6.22], "O58": [2.29, 3.1, 6.68], "O60": [5.36, 0.8, 1.03], "O61": [6.22, 3.76, 10.85], "O63": [10.05, 9.94, 0.21], "O66": [9.01, 8.01, 7.64], "O67": [-0.47, 7.68, 9.83], "O68": [1.12, 6.61, 1.15], "O69": [3.35, 6.04, 10.65], "O70": [0.57, 0.96, 6.37], "O72": [3.06, 9.82, 7.88], "O73": [6.78, 2.28, 6.48], "O74": [0.19, 8.94, 7.05], "O77": [-0.51, 3.09, 7.13], "O79": [2.79, 0.38, 10.24], "O80": [8.66, 5.07, 9.68], "O81": [3.61, 5.99, 6.16], "O82": [4.96, 8.96, 0.2], "O83": [3.7, 3.31, 10.34], "O85": [5.26, 5.07, 9.07], "O86": [10.63, 0.92, 1.72], "O87": [10.46, 3.25, 0.13], "O88": [-0.37, 6.97, 5.56], "O89": [3.05, 8.46, 5.84], "O90": [0.46, 2.38, 4.18], "O91": [8.91, 2.12, 8.6], "O92": [8.75, 1.69, 4.52], "O93": [10.06, 5.54, 7.74], "O95": [1.23, 9.42, 1.6], "O96": [8.22, 1.69, 0.76], "O97": [5.47, 8.49, 5.05], "O99": [4.49, 3.73, 5.2], "O100": [2.11, 4.28, 1.64], "O101": [9.18, 9.63, 5.12], "O107": [1.28, 4.51, 9.21], "O108": [4.45, 3.08, 7.85], "O109": [8.65, 10.13, 2.84], "O110": [0.35, 5.08, 3.21], "O111": [2.51, 8.24, 10.22], "I112": [3.93, 0.97, 5.34]}}, {"charge": "0", "unpaired_electrons": 1, "carriers": "some trapped elsewhere in the film", "lowest_of_the_charges_tried_at_fermi_levels": "above 4.53 eV and below 4.87 eV", "formation_energy_in_r2scan_ev": 7.62, "bonds_of_the_added_I": "Al at 2.72, Hf at 2.82 Å", "atoms_with_most_spin": [{"atom": "Hf32", "spin": 0.61, "from_the_added_atom_angstrom": 4.1, "bonds": "O at 2.03, O at 2.08, O at 2.11, O at 2.18, O at 2.31 Å"}], "unpaired_electrons_tried_in_either_method": [1], "starts": {"HSE06": 5, "r²SCAN": 23}, "largest_force_ev_per_angstrom": 0.02, "relaxed_positions_of_atoms_that_moved_over_0.15_angstrom": {"Al1": [0.59, 3.05, 5.86], "Al2": [7.04, 1.34, 4.92], "Al3": [3.18, 7.68, 7.16], "Al4": [10.35, 5.74, 4.12], "Al5": [8.92, 6.78, 8.84], "Al6": [4.06, 10.25, 1.06], "Al7": [1.84, 5.84, 2.59], "Al8": [7.21, 5.87, 5.19], "Al9": [3.31, 3.02, 1.37], "Al10": [8.38, 6.87, 1.96], "Al11": [1.96, 9.3, 3.19], "Al12": [5.26, 3.19, 9.44], "Al13": [4.92, 5.2, 10.88], "Al16": [9.54, 8.27, 6.03], "Al17": [10.9, 1.19, 7.67], "Al18": [2.27, 9.82, 9.46], "Al19": [10.13, 9.34, 8.46], "Al20": [4.14, 7.39, 0.55], "Al21": [4.79, 0.8, 2.96], "Al25": [6.72, 1.02, 0.26], "Al26": [0.34, 6.15, 6.9], "Al27": [5.58, 3.53, 6.56], "Hf30": [6.61, 8.7, 7.03], "Hf31": [0.42, 3.21, 2.22], "Hf32": [2.48, 3.21, 8.56], "Hf33": [7.54, 1.05, 7.96], "Hf34": [1.5, 6.51, 9.95], "Hf35": [10.25, 0.45, 3.71], "Hf36": [8.39, 3.75, 0.64], "Hf37": [10.67, 7.99, 0.84], "Hf38": [6.6, 8.73, 10.39], "Hf39": [1.0, 0.54, 0.26], "Hf40": [10.03, 3.84, 8.87], "Hf41": [7.32, 9.25, 4.09], "Hf42": [1.59, 10.01, 6.32], "O44": [1.69, 6.87, 7.85], "O45": [9.29, 10.94, 8.16], "O46": [0.58, 2.19, 9.4], "O47": [0.63, 10.44, 9.27], "O50": [6.39, 0.29, 3.57], "O51": [7.82, 7.52, 5.57], "O52": [0.46, 4.9, 5.66], "O53": [6.46, 5.16, 6.69], "O54": [0.94, 10.15, 4.36], "O55": [1.96, 1.87, 1.39], "O56": [7.06, 10.52, 6.27], "O58": [2.21, 3.49, 6.57], "O59": [3.03, 5.34, 3.89], "O60": [5.28, 0.79, 1.19], "O61": [6.17, 3.69, 10.9], "O63": [10.02, 9.96, 0.15], "O64": [6.03, 1.59, 9.32], "O65": [8.61, 7.63, 0.39], "O66": [8.79, 8.36, 7.68], "O67": [-0.52, 7.94, 9.77], "O68": [1.0, 6.55, 1.04], "O69": [3.32, 6.1, 10.63], "O70": [0.73, 1.05, 6.32], "O72": [2.8, 9.36, 7.89], "O73": [6.8, 2.27, 6.49], "O74": [0.06, 9.1, 7.15], "O76": [7.38, 10.14, 0.5], "O77": [-0.47, 2.99, 7.3], "O78": [6.62, 9.83, 8.72], "O79": [2.75, 0.35, 10.35], "O80": [8.72, 5.3, 9.85], "O82": [4.96, 8.98, 0.27], "O84": [7.1, 7.15, 8.72], "O85": [5.25, 5.02, 9.15], "O86": [10.61, 0.95, 1.71], "O87": [10.42, 3.28, 0.17], "O88": [-0.4, 7.15, 5.6], "O89": [2.79, 8.48, 5.56], "O90": [0.4, 2.44, 4.18], "O91": [8.46, 2.6, 8.84], "O92": [8.76, 1.72, 4.53], "O93": [9.94, 5.72, 7.76], "O95": [1.14, 9.47, 1.66], "O96": [8.2, 1.68, 0.82], "O99": [4.54, 3.78, 5.21], "O100": [2.15, 4.3, 1.67], "O101": [9.16, 9.63, 5.04], "O106": [2.1, 7.56, 3.29], "O107": [1.14, 4.66, 9.23], "O108": [4.46, 3.1, 7.86], "O109": [8.69, 10.16, 2.82], "O110": [0.35, 5.09, 3.14], "O111": [2.43, 8.35, 10.38], "I112": [4.07, 0.81, 5.58]}}, {"charge": "−1", "unpaired_electrons": 0, "carriers": "some trapped elsewhere in the film", "lowest_of_the_charges_tried_at_fermi_levels": "above 4.87 eV", "formation_energy_in_r2scan_ev": 11.71, "correction_included_in_hse06_ev": -0.17, "bonds_of_the_added_I": "Al at 2.68, Hf at 2.79 Å", "trapped_pairs": [{"what": "a pair of electrons", "mainly_on": [{"atom": "Hf32", "share": 0.28, "from_the_added_atom_angstrom": 4.0, "bonds": "O at 2.04, O at 2.08, O at 2.14, O at 2.25, O at 2.32 Å"}, {"atom": "Al17", "share": 0.18, "from_the_added_atom_angstrom": 4.6, "bonds": "O at 1.84, O at 1.84, O at 1.88, O at 1.90, O at 2.23 Å"}]}], "other_minima": [{"uncorrected_energy_over_this_in_hse06_ev": 0.15, "unpaired_electrons": 2}, {"uncorrected_energy_over_this_in_hse06_ev": 0.18, "unpaired_electrons": 0}], "unpaired_electrons_tried_in_either_method": [0, 2], "starts": {"HSE06": 3, "r²SCAN": 41}, "largest_force_ev_per_angstrom": 0.039, "relaxed_positions_of_atoms_that_moved_over_0.15_angstrom": {"Al1": [0.56, 3.06, 5.82], "Al2": [7.02, 1.36, 4.91], "Al3": [3.14, 7.7, 7.15], "Al4": [10.34, 5.75, 4.11], "Al5": [8.9, 6.74, 8.83], "Al6": [4.04, 10.23, 1.07], "Al7": [1.86, 5.82, 2.57], "Al8": [7.19, 5.87, 5.2], "Al9": [3.27, 2.96, 1.32], "Al10": [8.37, 6.87, 1.98], "Al11": [1.95, 9.27, 3.24], "Al12": [5.16, 3.15, 9.43], "Al13": [4.95, 5.21, 10.88], "Al16": [9.56, 8.27, 6.06], "Al17": [11.06, 1.12, 7.64], "Al18": [2.25, 9.82, 9.46], "Al19": [10.12, 9.3, 8.49], "Al20": [4.13, 7.38, 0.54], "Al21": [4.78, 0.8, 2.95], "Al24": [5.79, 6.13, 8.06], "Al25": [6.7, 1.02, 0.24], "Al26": [0.33, 6.14, 6.9], "Al27": [5.55, 3.5, 6.57], "Hf30": [6.6, 8.68, 7.03], "Hf31": [0.41, 3.21, 2.2], "Hf32": [2.34, 3.0, 8.47], "Hf33": [7.59, 1.03, 7.94], "Hf34": [1.53, 6.45, 9.94], "Hf37": [10.66, 7.96, 0.83], "Hf38": [6.6, 8.74, 10.41], "Hf39": [0.95, 0.47, 0.31], "Hf40": [10.04, 3.79, 8.88], "Hf41": [7.32, 9.27, 4.11], "Hf42": [1.58, 10.13, 6.38], "O43": [3.52, 10.1, 2.79], "O44": [1.68, 6.84, 7.85], "O45": [9.34, 10.94, 8.19], "O46": [0.47, 2.13, 9.52], "O47": [0.56, 10.27, 9.49], "O50": [6.38, 0.31, 3.57], "O51": [7.79, 7.51, 5.6], "O52": [0.4, 4.89, 5.65], "O53": [6.43, 5.14, 6.69], "O54": [0.96, 10.16, 4.38], "O55": [1.93, 1.83, 1.43], "O56": [7.05, 10.52, 6.28], "O58": [2.2, 3.48, 6.49], "O60": [5.27, 0.78, 1.18], "O61": [6.12, 3.69, 10.88], "O63": [9.96, 9.92, 0.26], "O64": [6.03, 1.59, 9.29], "O65": [8.58, 7.62, 0.41], "O66": [8.78, 8.34, 7.69], "O67": [-0.58, 7.86, 9.79], "O68": [1.02, 6.54, 1.03], "O69": [3.34, 6.07, 10.64], "O70": [0.31, 0.95, 6.03], "O71": [8.64, 5.03, 4.54], "O72": [2.79, 9.34, 7.9], "O73": [6.79, 2.26, 6.49], "O74": [0.08, 9.1, 7.2], "O76": [7.36, 10.14, 0.54], "O77": [-0.31, 2.97, 7.35], "O78": [6.65, 9.82, 8.73], "O79": [2.74, 0.33, 10.36], "O80": [8.65, 5.27, 9.82], "O82": [4.95, 8.98, 0.27], "O83": [3.57, 3.21, 10.33], "O84": [7.08, 7.14, 8.71], "O85": [5.18, 4.99, 9.12], "O86": [10.58, 0.97, 1.73], "O87": [10.39, 3.34, 0.18], "O88": [-0.41, 7.15, 5.62], "O89": [2.77, 8.53, 5.56], "O91": [8.46, 2.61, 8.78], "O93": [9.95, 5.68, 7.77], "O95": [1.13, 9.41, 1.71], "O96": [8.18, 1.69, 0.8], "O97": [5.55, 8.45, 5.1], "O99": [4.55, 3.78, 5.21], "O100": [2.14, 4.27, 1.64], "O101": [9.14, 9.61, 5.07], "O106": [2.09, 7.52, 3.32], "O107": [1.21, 4.59, 9.18], "O108": [4.38, 3.04, 7.84], "O109": [8.66, 10.19, 2.88], "O110": [0.36, 5.09, 3.14], "O111": [2.45, 8.31, 10.34], "I112": [4.06, 0.82, 5.53]}}]}